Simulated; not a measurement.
{"formula": "EuPdIn", "space_group": "P-62m", "property": "Mössbauer parameters", "of": {"nucleus": "151Eu"}, "method": {"name": "r²SCAN", "program": "dft", "known_error": "In our tests its isomer shifts missed 26 measured ones by 1.3 mm/s on average, of a range of 14."}, "notes": ["The parameters are for atoms at rest. Velocities are for the γ ray of 21.54 keV. The coupling is eQVzz, for the ground level's tabulated quadrupole moment Q of +903 mb (Stone, IAEA, INDC(NDS)-0833, 2021).", "The isomer shift is against EuF₃, from the density at the nucleus by a straight line that is fitted to the measured shifts of 26 sites. It spreads the shifts of Eu(II) about half as widely again as they are measured. For Eu(III) it has held only in oxides and a fluoride. Beside Cl and Br, r²SCAN left that ion partly divalent, and its shift 4 mm/s too low. We haven't compared this nucleus's calculated couplings with measured ones.", "Spin–orbit coupling is left out, which can move the gradients at and beside Eu and In. In our tests it moved some heavy elements' by next to nothing, and Bi's in Bi₂Se₃ by over half.", "The gradients are those of the magnetic state, whose order, uneven filling of the orbitals or slight distortion can give a site a gradient or an asymmetry that the structure's symmetry forbids.", "In a metal, Eu that is really trivalent or of intermediate valence can come out too nearly divalent, with a shift that is several mm/s too low.", "Where the asymmetry is near 1, the signs and Vzz's axis say little.", "A range runs over a site's atoms, which the magnetic state makes differ.", "The remaining notes are on the crystal's structure and ground state.", "A real form can lie above another if it is made at high pressure or temperature. DFT can also misrank two forms, as r²SCAN puts rutile above anatase, and hcp Co above bcc.", "r²SCAN puts Eu's filled 4f levels too high, which narrows the gap of a compound of divalent Eu or closes it, and its volume can be 5% too small.", "r²SCAN can choose the wrong magnetic order in a metal."], "caution": "The crystal's structure or ground state is in some doubt; see the notes after the results.", "structure": {"cell": {"a": 7.663, "c": 4.167}, "sites": [["Eu", "3f", 0.4115, 0, 0], ["Pd", "1a", 0, 0, 0], ["Pd", "2d", "1/3", "2/3", 0.5], ["In", "3g", 0.7509, 0, 0.5]], "relaxed_in": "r²SCAN", "starting_structure": "a calculated one from the Materials Project"}, "values": {"sites": {"Eu": {"isomer_shift_mm_per_s": -6.6, "quadrupole_coupling_mm_per_s": 5.63, "Vzz_1e21_V_per_m2": 4.48, "asymmetry": {"from": 0.9, "to": 0.98}}}}, "ground_state": {"method": "r²SCAN", "program": "dft", "energy_above_hull_meV_per_atom": 11, "magnetic_order": "antiferromagnetic", "kind_of_order_is_decided_in_this_method": false}, "notes_on_the_results": {"notes": ["At Eu the asymmetry is so near 1 that the quadrupole coupling and Vzz have no sign.", "No hyperfine field is given, since in our tests at Eu and Gd its contact part was 3 to 8 times the whole measured field.", "The remaining notes are on the crystal's structure and ground state.", "The crystal lies 11 meV per atom above another structure of this formula, one from the Materials Project in space group Pnma.", "The magnetic order is undecided, since the lowest states are too close to rank with confidence."]}, "run_times": {"this_property": ["r²SCAN single point with electric field gradients, 2 runs (18 atoms, spin-polarised): 94 s (240 k-points) and 4.6 min (480 k-points) on 16 vCPUs (AMD EPYC)."]}}